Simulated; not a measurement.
{"material": "amorphous SiO₂/largely crystalline HfO₂ with an oxide layer of 75% V and 25% Lu", "family": "dipole layers between amorphous silica and largely crystalline hafnia", "design": {"dopant": "Lu", "codopant": "V", "share": 75}, "added_cations_1e14_per_cm2": {"Lu": 1.81, "V": 5.44}, "method": "Learned potentials made this structure. NEP89 quenched the two films, and PET-MAD relaxed them, and then, with every mass set to 25 u, melted the middle of the stack at 5000 K, held it at 3200 K for 4.5 ps, cooled it to 1400 K in 9 ps and then to 100 K, and relaxed it. r²SCAN at 500 eV (PAW, Γ point, dipole correction) then relaxed it for up to 12 steps, towards 0.12 eV/Å. Atoms tagged 0 stayed where the potentials put them, and those tagged 2 moved as one body. The undoped stacks' and crystalline oxides' values were calculated beforehand in the DFT code, with the same PAW files. A threshold shift is the vacuum step of a blank, which is the same stack with a layer of HfO₂, less this stack's.", "check_against_measurements": "This method missed its check: for six elements, differences between mean shifts were 0.32 V off, where 0.25 was allowed and predicting no change gives 0.44. That supports a large change's direction, and not its size. The other quantities are unchecked. No measured shift was compared for Lu. No measured shift was compared for V.", "limits": "There is no silicon channel, gate metal or fixed charge, and the layer was put at the interface by hand. The potentials have no explicit long-range electrostatics. PET-MAD's energies favour large dipoles more than r²SCAN's do, so it probably exaggerates differences between layers. The slab's free faces can set its gap. The melt's height is fixed by an assumed volume for each oxide, which the added thickness mostly repeats.", "note": "This is one small glass. Its step scatters from glass to glass by 0.6 to 1.2 V, depending on the layer, so only the mean of many is a prediction. A state's shares are as the DFT code divides it among the atoms, and another division would give other shares.", "zero_of_the_shifts": "The blank only adds HfO₂ to HfO₂, which should shift nothing, yet its vacuum step lies 0.26 ± 0.05 V from that of the stack with no layer, for an unknown cause. So the zero of these shifts is unsure by about that much, and those from the blank were mostly more negative than the measured ones. This layer's mean shift is negative from the blank and positive from the stack with no layer, so the calculation doesn't show which way it moves a threshold.", "threshold_shift_of_all_cells_V": {"mean": -0.112, "standard_error": 0.066, "cells": 127, "mean_from_the_stack_with_no_layer": 0.15}, "r2SCAN": {"vacuum_step_hafnia_less_silica_eV": -0.979, "slab_gap_eV": 1.746, "highest_filled_state_shares": {"O": 0.95, "Si": 0.0, "Hf": 0.05, "V": 0.0, "Lu": 0.0}, "lowest_empty_state_shares": {"O": 0.26, "Si": 0.0, "Hf": 0.02, "V": 0.72, "Lu": 0.01}, "threshold_shift_V": -1.024, "largest_force_left_eV_per_angstrom": 0.107, "dopants": {"Lu": {"effective_coordination_number": 5.28, "oxygen_bond_angstrom": 2.191, "share_of_its_oxygens_on_Si": 0.33, "share_of_its_oxygens_on_Hf": 0.33}, "V": {"effective_coordination_number": 3.89, "oxygen_bond_angstrom": 1.727, "share_of_its_oxygens_on_Si": 0.32, "share_of_its_oxygens_on_Hf": 0.44}}, "Si_O_Si_bridges": 39, "oxygens_on_one_Si": 18, "O_O_bonds": 0}, "structure_from_the_learned_potentials": {"cell_angstrom": [10.5, 10.5, 30.0], "elements": "O O Si O Si Si Si O O O O Si O O O O O O O Si O Si O Si O Si Si O O Si O Si O O O O O Si O O Si O Si Si O O Si O O O O Si Si O O O Si O Si O O O O O O O O Si O Si Si O Hf O O Hf O Hf O O Hf O Hf O O O O O Hf Hf O O Hf O O O O Hf O O Hf O O O O O O O Hf Hf O O O O Hf O Hf O Hf Hf O O Hf Hf Hf O O Hf O O Hf O Hf O O O O Hf O Hf O O O O V O O O O V O O O V O O Lu Lu O V O O O O O V O V O O", "tags": "01110001101101101001010101101101101111000100010111111011000110001001110122111111122221211221121121211211112212212122222112221121222221112211212111111111111111111111111111", "positions_angstrom": [[1.367, 3.552, 9.046], [3.435, 5.373, 10.056], [6.888, 4.81, 9.607], [5.608, 2.662, 12.407], [2.68, 0.043, 7.25], [1.785, 3.06, 7.549], [7.221, 2.867, 5.934], [7.78, 5.778, 17.444], [9.306, 0.097, 10.665], [1.906, 1.447, 7.482], [7.434, 9.154, 11.704], [4.516, 5.675, 11.252], [5.672, 4.278, 8.638], [1.216, 4.716, 17.14], [6.045, 5.672, 10.685], [3.459, 10.0, 8.596], [1.45, 4.547, 11.39], [0.466, 3.497, 6.624], [2.461, 7.602, 8.576], [0.623, 4.721, 12.727], [6.526, 1.433, 5.533], [1.276, 9.073, 13.49], [8.234, 2.994, 7.286], [7.745, 10.24, 10.518], [9.153, 5.465, 6.557], [7.331, 8.784, 13.292], [8.935, 3.202, 13.734], [6.089, 9.77, 6.767], [6.847, 1.063, 10.783], [10.252, 8.23, 17.971], [8.081, 5.749, 8.875], [0.324, 10.011, 10.781], [9.983, 5.915, 12.643], [5.876, 3.805, 6.147], [1.373, 0.15, 13.9], [0.435, 8.999, 12.093], [8.018, 7.353, 13.602], [2.442, 4.041, 10.219], [10.291, 7.312, 7.87], [7.688, 7.738, 7.345], [4.943, 3.433, 7.458], [9.345, 2.97, 15.289], [8.811, 6.591, 7.677], [9.366, 3.856, 6.404], [3.839, 0.305, 6.103], [4.51, 7.073, 12.01], [5.399, 0.698, 6.499], [4.07, 4.643, 12.424], [10.289, 3.341, 12.892], [6.814, 3.596, 16.344], [0.795, 8.021, 14.608], [8.907, 6.057, 13.85], [6.998, 2.437, 11.629], [5.242, 8.067, 8.557], [7.464, 3.581, 10.544], [1.425, 5.028, 14.079], [3.756, 8.474, 9.128], [8.5, 3.417, 5.015], [6.584, 8.789, 7.934], [3.429, 2.794, 10.383], [8.075, 9.881, 14.305], [1.533, 9.385, 6.954], [3.312, 3.668, 7.247], [7.314, 9.8, 8.983], [3.188, 9.334, 19.348], [0.505, 9.265, 9.347], [5.182, 1.82, 7.69], [2.474, 1.223, 14.436], [8.038, 2.196, 12.863], [4.366, 3.288, 13.224], [1.046, 8.33, 8.133], [1.45, 0.615, 10.928], [8.357, 9.671, 23.451], [4.859, 0.607, 24.978], [8.946, 1.9, 19.822], [1.172, 6.298, 15.599], [4.189, 8.444, 16.769], [7.569, 2.199, 18.566], [1.341, 9.462, 21.3], [3.057, 3.979, 19.199], [10.008, 8.264, 20.838], [10.105, 5.539, 23.169], [1.353, 4.42, 23.455], [3.107, 0.283, 23.166], [3.106, 5.53, 23.16], [3.21, 6.134, 15.582], [10.107, 0.288, 23.158], [6.766, 3.948, 19.228], [1.64, 0.301, 19.42], [6.607, 7.006, 24.551], [1.355, 0.605, 24.979], [5.842, 6.307, 15.396], [2.936, 8.11, 20.838], [1.353, 3.047, 24.929], [9.586, 8.986, 16.688], [6.311, 6.524, 19.688], [4.852, 3.049, 24.933], [10.139, 3.134, 20.845], [3.105, 3.005, 22.973], [10.213, 4.755, 19.476], [8.265, 5.505, 19.685], [8.354, 5.859, 24.985], [2.855, 8.616, 13.337], [3.57, 1.124, 20.064], [6.185, 1.105, 19.752], [1.444, 4.271, 21.259], [10.106, 8.262, 22.972], [6.606, 8.26, 22.968], [6.775, 8.24, 20.878], [10.107, 7.009, 24.557], [4.856, 5.857, 24.974], [1.13, 7.02, 20.486], [10.107, 3.012, 22.971], [8.334, 9.466, 21.242], [3.107, 7.004, 24.548], [3.106, 8.256, 22.964], [10.108, 1.755, 24.553], [6.608, 0.288, 23.161], [6.607, 1.753, 24.556], [2.962, 2.863, 20.92], [4.843, 5.314, 17.509], [8.358, 0.605, 24.979], [1.356, 9.67, 23.45], [3.107, 1.754, 24.557], [0.472, 2.914, 16.754], [4.649, 4.081, 21.303], [8.356, 8.301, 24.924], [4.923, 4.934, 19.541], [4.856, 8.298, 24.922], [8.358, 3.047, 24.927], [4.856, 4.416, 23.454], [6.607, 5.535, 23.163], [8.357, 4.422, 23.456], [4.751, 0.433, 17.759], [2.081, 10.2, 17.279], [8.509, 4.276, 21.314], [1.359, 8.299, 24.923], [4.858, 9.67, 23.45], [4.893, 9.198, 21.283], [1.586, 5.476, 19.164], [1.358, 5.858, 24.98], [0.892, 1.814, 18.271], [6.601, 3.008, 22.976], [9.196, 7.445, 18.95], [8.174, 9.867, 16.095], [3.659, 0.316, 15.151], [6.065, 9.044, 19.076], [0.942, 7.186, 17.595], [3.509, 6.456, 19.806], [4.995, 10.471, 19.44], [4.618, 3.759, 14.768], [6.944, 8.886, 16.456], [1.742, 2.186, 15.478], [4.35, 8.777, 12.53], [7.935, 0.804, 17.002], [8.046, 4.627, 13.895], [3.443, 0.761, 10.666], [5.958, 7.306, 17.492], [9.009, 3.484, 17.62], [3.624, 10.01, 16.72], [5.754, 8.684, 13.642], [4.502, 10.447, 12.293], [8.393, 6.912, 21.164], [9.56, 5.915, 15.358], [0.136, 9.385, 19.08], [8.179, 4.449, 16.377], [1.197, 1.714, 20.871], [4.634, 5.258, 15.749], [3.722, 8.898, 10.663], [3.18, 2.147, 13.269]]}, "structure_after_r2SCAN": {"cell_angstrom": [10.5, 10.5, 30.0], "elements": "O O Si O Si Si Si O O O O Si O O O O O O O Si O Si O Si O Si Si O O Si O Si O O O O O Si O O Si O Si Si O O Si O O O O Si Si O O O Si O Si O O O O O O O O Si O Si Si O Hf O O Hf O Hf O O Hf O Hf O O O O O Hf Hf O O Hf O O O O Hf O O Hf O O O O O O O Hf Hf O O O O Hf O Hf O Hf Hf O O Hf Hf Hf O O Hf O O Hf O Hf O O O O Hf O Hf O O O O V O O O O V O O O V O O Lu Lu O V O O O O O V O V O O", "tags": "01110001101101101001010101101101101111000100010111111011000110001001110122111111122221211221121121211211112212212122222112221121222221112211212111111111111111111111111111", "positions_angstrom": [[1.367, 3.552, 9.046], [3.46, 5.419, 9.991], [6.886, 4.826, 9.595], [5.576, 2.652, 12.36], [2.68, 0.043, 7.25], [1.785, 3.06, 7.549], [7.221, 2.867, 5.934], [7.651, 5.821, 17.25], [9.278, 0.132, 10.633], [1.906, 1.447, 7.482], [7.377, 9.15, 11.624], [4.527, 5.716, 11.2], [5.672, 4.278, 8.638], [1.145, 4.781, 16.99], [6.056, 5.726, 10.649], [3.459, 10.0, 8.596], [1.492, 4.628, 11.331], [0.466, 3.497, 6.624], [2.461, 7.602, 8.576], [0.579, 4.754, 12.613], [6.526, 1.433, 5.533], [1.234, 9.115, 13.428], [8.234, 2.994, 7.286], [7.725, 10.263, 10.488], [9.153, 5.465, 6.557], [7.286, 8.795, 13.207], [8.91, 3.208, 13.585], [6.089, 9.77, 6.767], [6.801, 1.073, 10.719], [10.146, 8.305, 17.782], [8.081, 5.749, 8.875], [0.297, 10.055, 10.743], [9.951, 5.956, 12.517], [5.876, 3.805, 6.147], [1.309, 0.196, 13.832], [0.408, 9.038, 12.033], [7.963, 7.36, 13.483], [2.469, 4.086, 10.168], [10.291, 7.312, 7.87], [7.688, 7.738, 7.345], [4.943, 3.433, 7.458], [9.32, 2.978, 15.129], [8.811, 6.591, 7.677], [9.366, 3.856, 6.404], [3.839, 0.305, 6.103], [4.497, 7.09, 12.002], [5.399, 0.698, 6.499], [4.077, 4.672, 12.355], [10.229, 3.375, 12.692], [6.728, 3.639, 16.129], [0.714, 8.061, 14.518], [8.857, 6.07, 13.709], [6.96, 2.432, 11.574], [5.242, 8.067, 8.557], [7.44, 3.597, 10.532], [1.324, 5.01, 14.005], [3.756, 8.474, 9.128], [8.5, 3.417, 5.015], [6.584, 8.789, 7.934], [3.47, 2.846, 10.304], [8.049, 9.923, 14.152], [1.533, 9.385, 6.954], [3.312, 3.668, 7.247], [7.314, 9.8, 8.983], [3.038, 9.393, 19.148], [0.505, 9.265, 9.347], [5.182, 1.82, 7.69], [2.421, 1.285, 14.307], [8.007, 2.156, 12.785], [4.315, 3.294, 13.126], [1.046, 8.33, 8.133], [1.411, 0.676, 10.872], [8.198, 9.758, 23.236], [4.7, 0.693, 24.764], [8.81, 1.956, 19.637], [1.098, 6.337, 15.476], [4.088, 8.495, 16.572], [7.439, 2.24, 18.386], [1.191, 9.546, 21.096], [2.935, 4.036, 19.002], [9.859, 8.348, 20.631], [9.945, 5.625, 22.955], [1.193, 4.506, 23.24], [2.948, 0.37, 22.952], [2.946, 5.617, 22.946], [3.127, 6.227, 15.373], [9.948, 0.375, 22.944], [6.625, 3.989, 19.021], [1.508, 0.376, 19.236], [6.448, 7.093, 24.337], [1.196, 0.692, 24.765], [5.754, 6.323, 15.196], [2.779, 8.18, 20.632], [1.193, 3.134, 24.715], [9.561, 9.097, 16.486], [6.169, 6.575, 19.496], [4.692, 3.135, 24.719], [9.999, 3.211, 20.632], [2.945, 3.091, 22.758], [10.07, 4.822, 19.263], [8.129, 5.569, 19.482], [8.195, 5.945, 24.771], [2.807, 8.649, 13.295], [3.442, 1.198, 19.88], [6.072, 1.136, 19.582], [1.303, 4.358, 21.039], [9.946, 8.348, 22.758], [6.446, 8.346, 22.754], [6.635, 8.299, 20.676], [9.947, 7.095, 24.343], [4.697, 5.944, 24.76], [0.979, 7.104, 20.293], [9.948, 3.099, 22.757], [8.175, 9.538, 21.019], [2.948, 7.09, 24.333], [2.947, 8.343, 22.75], [9.948, 1.842, 24.338], [6.448, 0.374, 22.947], [6.448, 1.84, 24.342], [2.827, 2.936, 20.72], [4.709, 5.383, 17.31], [8.198, 0.692, 24.764], [1.197, 9.757, 23.236], [2.947, 1.84, 24.343], [0.405, 2.987, 16.572], [4.505, 4.161, 21.105], [8.196, 8.387, 24.71], [4.793, 4.986, 19.339], [4.696, 8.385, 24.708], [8.199, 3.134, 24.712], [4.696, 4.502, 23.24], [6.448, 5.621, 22.948], [8.197, 4.509, 23.242], [4.616, 0.48, 17.615], [1.966, 10.275, 17.073], [8.361, 4.344, 21.095], [1.199, 8.385, 24.709], [4.698, 9.756, 23.236], [4.741, 9.313, 21.07], [1.463, 5.543, 19.006], [1.199, 5.944, 24.766], [0.758, 1.882, 18.092], [6.442, 3.095, 22.761], [9.048, 7.536, 18.725], [8.117, 9.927, 15.931], [3.629, 0.413, 15.011], [5.906, 9.081, 18.888], [0.837, 7.25, 17.449], [3.375, 6.523, 19.626], [4.856, 10.522, 19.306], [4.489, 3.737, 14.685], [6.942, 8.88, 16.304], [1.723, 2.295, 15.325], [4.32, 8.798, 12.506], [7.834, 0.859, 16.82], [8.017, 4.628, 13.724], [3.414, 0.813, 10.666], [5.828, 7.37, 17.305], [8.901, 3.52, 17.437], [3.52, 10.068, 16.552], [5.726, 8.708, 13.614], [4.495, 10.462, 12.268], [8.262, 6.987, 20.95], [9.477, 5.931, 15.229], [0.01, 9.461, 18.891], [8.089, 4.493, 16.213], [1.064, 1.798, 20.678], [4.523, 5.307, 15.559], [3.713, 8.905, 10.657], [3.113, 2.162, 13.085]]}, "run_times": ["melt and quench of 2 cells with the learned potential PET-MAD, 64 runs (170 atoms): 2,165 to 5,495 s each on 4 vCPUs (AMD EPYC, Intel Xeon).", "r²SCAN relaxation, 128 runs (170 atoms): 115 to 897 s each on 16 vCPUs (AMD EPYC, Intel Xeon).", "HSE06 single point, 4 runs (170 atoms): 672 to 1,406 s each on 16 vCPUs (AMD EPYC, Intel Xeon)."]}